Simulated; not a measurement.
{"formula": "Ca3Zn8Al", "space_group": "R3m", "property": "electric field gradients and quadrupole couplings", "method": {"name": "r²SCAN", "program": "dft", "known_error": "In our tests on 74 crystals, 83 quadrupole couplings of various elements lay typically 10% from the measured ones, and within 25% four times in five, though small ones can be far off."}, "notes": ["The gradients are for atoms at rest. Vzz is the tensor's principal value of largest size. A coupling is the size of eQVzz/h, for the isotope's tabulated quadrupole moment Q (Stone, IAEA, INDC(NDS)-0833, 2021). A site's number counts its element's sites in the structure's order."], "caution": "Some of these results are doubtful; see the notes after them.", "values": {"sites": {"Ca1": {"Vzz_1e21_V_per_m2": 0.17, "asymmetry": 0.0, "isotope": "43Ca", "quadrupole_coupling_size_MHz": 0.163, "highest_NQR_line_MHz": 0.035}, "Ca2": {"Vzz_1e21_V_per_m2": -0.1, "asymmetry": 0.0, "isotope": "43Ca", "quadrupole_coupling_size_MHz": 0.097, "highest_NQR_line_MHz": 0.021}, "Ca3": {"Vzz_1e21_V_per_m2": 0.29, "asymmetry": 0.0, "isotope": "43Ca", "quadrupole_coupling_size_MHz": 0.284, "highest_NQR_line_MHz": 0.061}, "Zn1": {"Vzz_1e21_V_per_m2": -1.98, "asymmetry": 0.0, "isotope": "67Zn", "quadrupole_coupling_size_MHz": 5.84, "highest_NQR_line_MHz": 1.75}, "Zn2": {"Vzz_1e21_V_per_m2": 1.5, "asymmetry": 0.0, "isotope": "67Zn", "quadrupole_coupling_size_MHz": 4.41, "highest_NQR_line_MHz": 1.32}, "Zn3": {"Vzz_1e21_V_per_m2": 2.43, "asymmetry": 0.32, "isotope": "67Zn", "quadrupole_coupling_size_MHz": 7.17, "highest_NQR_line_MHz": 2.11}, "Zn4": {"Vzz_1e21_V_per_m2": -2.22, "asymmetry": 0.68, "isotope": "67Zn", "quadrupole_coupling_size_MHz": 6.55, "highest_NQR_line_MHz": 1.83}, "Al": {"Vzz_1e21_V_per_m2": -0.57, "asymmetry": 0.0, "Vzz_axis": "along c (towards a neighbouring Ca)", "isotope": "27Al", "quadrupole_coupling_size_MHz": 2.03, "highest_NQR_line_MHz": 0.61}}}, "structure": {"cell": {"a": 5.405, "c": 26.216}, "sites": [["Ca", "3a", 0, 0, 0], ["Ca", "3a", 0, 0, 0.1258], ["Ca", "3a", 0, 0, 0.5057], ["Zn", "3a", 0, 0, 0.3141], ["Zn", "3a", 0, 0, 0.8148], ["Zn", "9b", 0.1657, 0.8343, 0.8984], ["Zn", "9b", 0.1671, 0.8329, 0.3956], ["Al", "3a", 0, 0, 0.6319]], "relaxed_in": "r²SCAN", "starting_structure": "a calculated one from the Alexandria database"}, "ground_state": {"method": "r²SCAN", "program": "dft", "energy_above_hull_meV_per_atom": 105, "magnetic_order": "none"}, "notes_on_the_results": {"notes": ["At Al, a coarser mesh of k-points changes the gradient by 7%.", "By Löwdin's projections, Al's p orbital along the axis of Vzz holds 1.03 electrons, and the two across it 0.99 each on average. These counts move charge from anions to cations, so they compare only between sites with like neighbours, and to about 0.03 electron. In our tests an imbalance of under 0.2 electron followed the gradient poorly.", "At Ca1, Ca2, Ca3, Zn1, Zn2, Zn3 and Zn4, a coarser mesh of k-points may change the gradient by up to a quarter, or by 0.04 × 10²¹ V/m² where it is small."]}, "run_times": {"this_property": ["r²SCAN single point with electric field gradients (12 atoms, 864 k-points): 22 s on 16 vCPUs (Intel Xeon).", "r²SCAN single point with electric field gradients (12 atoms, 500 k-points): 56 s on 4 vCPUs (Intel Xeon).", "r²SCAN single point (12 atoms, 500 k-points): 30 s on 4 vCPUs (AMD EPYC).", "Together these used 12 vCPU-minutes."]}}